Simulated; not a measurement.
{"formula": "CuFeO2", "space_group": "R-3m", "property": "the phonon spectrum, its stability, and the vibrational entropy and zero-point energy", "method": {"name": "harmonic phonons, starting from the crystal as relaxed in r²SCAN+U (U = 2.5 eV on Fe)", "program": "dft", "settings": {"functional": "r2SCAN+U"}, "run_in": "r²SCAN+U", "as_run": ["Harmonic phonons with r²SCAN+U, by frozen waves at 14 distinct wavevectors, interpolated by phonopy from a superlattice that is at least 12 Å across. With its moments, the crystal repeats in a cell 2 times as large, in which modes are counted. The LO–TO splitting is from Born charges and ε∞ found by perturbation theory with PBEsol+U, on the crystal as relaxed in that."], "by_quantity": ["standard entropy: r²SCAN+U, harmonic, at 298 K", "heat capacity: r²SCAN+U, harmonic, at constant volume, at 298 K"], "in_general": "Force constants come from frozen waves, after relaxing the crystal again if the functional is another, and the LO–TO splitting from Born charges. Anharmonicity is left out, so a structure that heat keeps stable can have imaginary modes. Soft modes depend strongly on the cell, and therefore on the functional. Nine in ten simple crystals' entropies lie within 6% of measured ones (76 tests; CRC Handbook; Robie and Hemingway, 1995). The DFT code gives the forces and Born charges. Our own scripts find the force constants and frequencies at the calculated wavevectors. phonopy interpolates between them, and the scripts sum over its modes."}, "structure": {"cell": {"a": 3.039, "c": 17.134}, "sites": [["Cu", "3a", 0, 0, 0], ["Fe", "3b", 0, 0, 0.5], ["O", "6c", 0, 0, 0.1066]], "relaxed_in": "r²SCAN+U (U = 2.5 eV on Fe)", "starting_structure": "a measured one from the Crystallography Open Database"}, "values": {"has_no_imaginary_phonon_by_r²SCAN+U": true, "lowest_optical_phonon_at_Γ_(negative_if_imaginary)_by_r²SCAN+U_in_cm⁻¹": null, "highest_phonon_at_Γ_without_the_LO_shift_by_r²SCAN+U_in_cm⁻¹": null, "lowest_phonon_among_the_waves_that_double_the_cell_(negative_if_imaginary)_by_r²SCAN+U_in_cm⁻¹": null, "most_imaginary_phonon_(negative_or_0_if_there_is_none)_by_r²SCAN+U_in_cm⁻¹": 0, "top_of_the_phonon_spectrum_by_r²SCAN+U_in_cm⁻¹": 728, "mean_phonon_frequency_by_r²SCAN+U_in_cm⁻¹": 328, "ratio_of_the_lowest_phonon_gap's_upper_edge_to_its_lower_(1_if_there_is_no_gap)_by_r²SCAN+U": 1.13, "zero-point_energy_by_r²SCAN+U_in_meV_per_atom": 60.9, "vibrational_entropy_at_298_K_by_r²SCAN+U_in_J/(K·mol_of_atoms)": 22.0, "harmonic_heat_capacity_at_298_K_by_r²SCAN+U_in_J/(K·mol_of_atoms)": 19.7}, "notes_on_the_results": {"notes": ["Harmonic phonons with r²SCAN+U, by frozen waves at 14 distinct wavevectors, interpolated by phonopy from a superlattice that is at least 12 Å across. With its moments, the crystal repeats in a cell 2 times as large, in which modes are counted. The LO–TO splitting is from Born charges and ε∞ found by perturbation theory with PBEsol+U, on the crystal as relaxed in that.", "Stability: no mode is imaginary at the wavevectors that were calculated, and the interpolation finds none between them, though it can miss a weak instability to a uniform strain.", "The modes are counted in a larger cell than the printed crystal's, and each wave holds several of that crystal's. So Γ, the zone's boundary and a wave that doubles the cell are here the larger cell's, and no frequency counts as the crystal's value at one of those. At Γ the optical modes are at 73, 96, 130, 131, 145, 172, 210, 334, 335, 352, 353, 354, 354, 361, 384, 426, 500, 622, 626, 647 and 687 cm⁻¹. That is without the field of a longitudinal wave, which raises no mode above the highest. The whole spectrum's top is 728 cm⁻¹.", "On the zone's boundary, where a wave doubles the cell, the lowest mode at each point is 50 cm⁻¹ at q = (0, 0, 3/2), 56 cm⁻¹ at q = (1/2, 0, 1/2), 72 cm⁻¹ at q = (1/4, 1/4, 3/4), 81 cm⁻¹ at q = (0, 1/4, 5/4) and 81 cm⁻¹ at q = (1/4, 0, 1/4). The softest has 67% of its kinetic energy on Fe and 33% on O, and moves the atoms mostly perpendicular to c. Here q is in the reciprocal axes of the conventional cell.", "Branches, with each element's share of their kinetic energy: 20 from 0 to 517 cm⁻¹ (42% O, 30% Fe, 28% Cu); 4 from 583 to 728 cm⁻¹ (90% O). The gap between them is 66 cm⁻¹ wide, and the frequency of its upper edge is 1.13 times that of its lower edge.", "The mean frequency is 328 cm⁻¹. By element it is 158 for Cu, 237 for Fe and 457 for O. At 298 K the root-mean-square displacement along one axis, averaged over all directions, is 0.111 Å for Cu, 0.074 Å for Fe and 0.075 Å for O.", "The zero-point energy is 60.9 meV per atom, and the vibrational free energy, with it, is 29 meV per atom at 298 K, −66 at 600 K and −248 at 1000 K. At 298 K the entropy is 22.0 and the heat capacity at constant volume 19.7 J/(K·mol of atoms), which is 79% of 3R. These leave out anharmonicity, thermal expansion and the spins' part.", "Dispersion: every mode's frequency in cm⁻¹ along three lines from Γ, in the reciprocal axes of the conventional cell, up to the wave that doubles the cell in which modes are counted, so the folded ones are among them. A point with * is interpolated. At ζ = 0 the modes have the field of a long wave along that line. The moments make some equivalent directions unlike. Each line is only one of those, and its indices don't say how it lies beside the spins' layers.", "Along (ζ, 0, 0), ζ = 0: 0 (×3), 73, 96, 131, 133, 145, 172, 210, 334, 347, 352, 353, 354, 359, 384, 426, 481, 500, 622, 626, 647, 687; ζ = 3/8*: 65, 78, 93, 95, 113, 129, 171, 199, 218, 236, 328, 343, 349, 358, 393, 409, 410, 424, 494, 511, 611, 634, 641, 658; ζ = 3/4: 68, 84, 93, 97, 136, 151, 161, 198, 231, 236, 276, 334, 343, 361, 384, 391, 402, 424, 486, 495, 592, 605, 669, 696; ζ = 9/8*: 65, 71, 85, 94, 118, 131, 133, 179, 196, 219, 292, 324, 342, 357, 381, 382, 404, 411, 427, 492, 610, 629, 658, 714; ζ = 3/2: 56, 73, 96, 98, 135, 142, 177, 182, 207, 213, 332, 357, 359, 378, 392, 411, 419, 435, 478, 500, 603, 626, 644, 667.", "Along (ζ, ζ, 0), ζ = 0: 0 (×3), 73, 96, 130, 133, 145, 172, 210, 334, 339, 352, 353, 354, 361, 384, 426, 485, 500, 622, 626, 647, 687; ζ = 1/6*: 77, 82, 89, 91, 92, 119, 170, 172, 248, 264, 268, 280, 350, 362, 366, 374, 408, 409, 506, 513, 610, 629, 653, 671; ζ = 1/4: 71, 81, 85, 86, 116, 123, 152, 200, 234, 254, 292, 318, 331, 379, 386, 392, 395, 421, 502, 503, 610, 629, 641, 677; ζ = 1/3*: 74, 77, 84, 91, 121, 135, 170, 195, 250, 280, 297, 308, 352, 375, 384, 404, 410, 420, 497, 507, 606, 616, 653, 672; ζ = 1/2: 56, 73, 96, 98, 135, 142, 177, 182, 207, 213, 332, 357, 359, 378, 393, 412, 419, 435, 478, 500, 603, 626, 644, 667.", "Along (0, 0, ζ), ζ = 0: 0 (×3), 73, 96, 130, 131, 145, 172, 210, 335, 345, 352, 353, 354, 355, 361, 384, 426, 500, 626, 643, 668, 687; ζ = 3/8*: 16, 16, 68, 71, 96, 127, 128, 143, 173, 210, 329, 339, 346, 354, 357, 359, 361, 388, 427, 497, 620, 649, 664, 698; ζ = 3/4: 31, 31, 66, 97, 119, 120, 131, 140, 174, 209, 319, 321, 338, 346, 366, 366, 368, 396, 432, 490, 612, 658, 659, 716; ζ = 9/8*: 44, 44, 59, 97, 109, 109, 137, 177, 190, 209, 289, 312, 334, 339, 372, 372, 374, 401, 438, 481, 605, 651, 665, 726; ζ = 3/2: 50, 51, 56, 97, 103, 104, 137, 177, 208, 244, 244, 310, 332, 336, 374, 374, 377, 403, 440, 477, 603, 647, 667, 728."]}, "run_times": {"this_calculation": ["r²SCAN+U single point, 74 runs (spin-polarised): from 85 s (16 atoms, 384 k-points) to 18 min (32 atoms, 192 k-points) on 16 vCPUs, summing to 5.8 h.", "r²SCAN+U single point, 79 runs (64 atoms, 96 k-points, spin-polarised): 4.0 to 25 min each on 32 vCPUs, summing to 14 h.", "PBEsol+U single point (16 atoms, 54 k-points, spin-polarised): 15 s on 4 vCPUs (Intel Xeon).", "PBEsol+U single point, 2 runs (16 atoms, spin-polarised): 10 s (288 k-points) and 23 s (240 k-points) on 16 vCPUs.", "PBEsol+U relaxation (16 atoms, 120 k-points, spin-polarised, 5 steps): 37 s on 16 vCPUs (Intel Xeon).", "PBEsol+U single point with band energies, 2 runs (16 atoms, 240 k-points, spin-polarised): 9 s (bands at 30 k-points) and 22 s (bands at 205 k-points) on 16 vCPUs (AMD EPYC).", "PBEsol+U DFPT permittivity and Born charges with their ground state (16 atoms, 240 k-points, spin-polarised): 17 min on 32 vCPUs (AMD EPYC).", "phonopy, phonon spectrum and thermal properties from given force constants (8 atoms): 3 s on 4 vCPUs (AMD EPYC).", "phonopy, phonon dispersion from given force constants (8 atoms): 2 s on 4 vCPUs (AMD EPYC).", "Together these used 536 vCPU-hours."]}}